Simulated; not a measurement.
{"formula": "LiAg2ZnCl6", "space_group": "P1", "property": "relaxed structure and formation energy", "method": {"name": "r²SCAN", "program": "dft", "known_error": "On oxides and halides in our tests, it missed measured formation enthalpies by 0.07 eV per atom and volumes by 1% on average. Its competing phases and elements may have used any of our builds. Put on one zero, their energies agreed within 0.13 meV per atom in nine of ten, but about one magnetic run in fifty ended in another state."}, "notes": ["A learned potential took the relaxation's first steps, and DFT finished it. No distortion of lower symmetry was looked for, except any that an order of spins or orbitals brings, so the crystal may be unstable against one.", "The hull is built from a list of measured and predicted phases of these elements, in the same method. Most of those were relaxed by a learned potential and then loosely by DFT, which in a few left the potential's cell as it was.", "In our tests the cohesive energies of 22 transition metals missed by 0.4 eV per atom on average, and a compound carries its elements' errors in proportion.", "The states at the Fermi level are averaged over about 0.1 eV.", "A label such as Ag1 counts that element's sites, in the structure's order.", "The formation energy is relative to bcc Li, fcc Ag, hcp Zn and Cl₂ molecules.", "Our list of phases has no other structure of this formula, so none was compared."], "caution": "Some of these results are doubtful; see the notes after them.", "values": {"formation_energy_eV_per_atom": -1.087, "energy_above_hull_meV_per_atom": 45, "cohesive_energy_eV_per_atom": 2.74, "band_gap_eV": 0.0, "states_at_fermi_level_per_eV_per_atom": 0.31, "unenhanced_sommerfeld_coefficient_mJ_per_K2_per_mol_of_atoms": 0.74, "density_g_per_cm3": 3.65, "volume_Å3_per_atom": 22.8, "magnetic_order": "none", "dimensions_of_bonding": 3, "is_polar": true, "nearest_neighbours_Å": {"Zn–Cl": 2.27, "Li–Cl": 2.36, "Ag–Cl": 2.47}, "neighbours": {"Li": "4 Cl (2 at 2.36, 1 at 2.39 and 1 at 2.51 Å) [LiCl₄, with angles of 94 to 131°]", "Ag1 and Ag2": "6 Cl at 2.47 to 3.02 Å [AgCl₆ octahedron, uneven bonds, angles 77 to 104°]", "Zn": "4 Cl at 2.27 to 2.33 Å [ZnCl₄ tetrahedron, angles 95 to 131°]", "Cl1 and Cl2": "1 Zn at 2.27 to 2.29 Å, 1 Li at 2.39 to 2.51 Å and 2 Ag at 2.91 to 3.02 Å", "Cl3 and Cl5": "1 Zn at 2.30 to 2.33 Å and 2 Ag at 2.53 to 2.69 Å", "Cl4 and Cl6": "1 Li at 2.36 Å and 2 Ag at 2.47 to 2.57 Å"}, "shortest_distances_of_other_pairs_Å": {"Ag–Zn": 3.63, "Li–Ag": 3.66}, "lowest_mixture_of_other_formulas": [{"formula": "Li2ZnCl4", "space_group": "Fd-3m", "share_of_atoms": 0.35, "formation_energy_eV_per_atom": -1.779, "structure_is_from": "the Materials Project"}, {"formula": "Ag3Cl5", "space_group": "C2/m", "share_of_atoms": 0.267, "formation_energy_eV_per_atom": -0.584, "structure_is_by_analogy": true}, {"formula": "Ag3Cl4", "space_group": "P-1", "share_of_atoms": 0.233, "formation_energy_eV_per_atom": -0.626, "structure_is_by_analogy": true}, {"formula": "ZnCl2", "space_group": "I-42d", "share_of_atoms": 0.15, "formation_energy_eV_per_atom": -1.381, "structure_is_from": "the Materials Project"}], "energy_above_that_mixture_meV_per_atom": 45}, "structure": {"cell": {"a": 6.395, "b": 6.536, "c": 6.72, "alpha": 108.8, "beta": 90.84, "gamma": 118.81}, "sites": [["Li", "1a", 0, 0, 0], ["Ag", "1a", 0.2447, 0.54, 0.8345], ["Ag", "1a", 0.7501, 0.536, 0.3249], ["Zn", "1a", 0.4447, 1.001, 0.4885], ["Cl", "1a", 0.1499, 0.0247, 0.6602], ["Cl", "1a", 0.3442, 0.0185, 0.1677], ["Cl", "1a", 0.4914, 0.7055, 0.5647], ["Cl", "1a", 0.6516, 0.682, 0.0614], ["Cl", "1a", 0.8257, 0.3705, 0.5934], ["Cl", "1a", 0.9967, 0.3794, 0.0952]], "relaxed_in": "r²SCAN", "before_relaxation": {"source": "a calculated one from the Alexandria database", "space_group": "P1", "cell": {"a": 6.419, "b": 6.644, "c": 6.806, "alpha": 106.33, "beta": 90.68, "gamma": 118.44}, "sites": [["Li", "1a", 0, 0, 0], ["Ag", "1a", 0.2359, 0.5206, 0.8159], ["Ag", "1a", 0.727, 0.5091, 0.3003], ["Zn", "1a", 0.4357, 0.9998, 0.4883], ["Cl", "1a", 0.142, 0.0199, 0.6622], ["Cl", "1a", 0.3378, 0.0091, 0.1654], ["Cl", "1a", 0.4794, 0.6941, 0.5473], ["Cl", "1a", 0.6451, 0.6703, 0.0404], ["Cl", "1a", 0.8138, 0.3577, 0.5757], ["Cl", "1a", 0.9881, 0.3685, 0.0784]]}}, "notes_on_the_results": {"notes": ["Through its 4 Cl, Li shares an edge with 1 Ag, and corners with 6 Ag and 2 Zn. Through its 6 Cl, Ag1 shares an edge with 1 Li, and corners with 2 Li, 6 Ag (Ag–Cl–Ag 127 to 135°) and 4 Zn. Through its 6 Cl, Ag2 shares an edge with 1 Zn, and corners with 4 Li, 6 Ag (Ag–Cl–Ag 127 to 135°) and 2 Zn. Through its 4 Cl, Zn shares an edge with 1 Ag, and corners with 2 Li and 6 Ag.", "No lower state came from starting with parallel or opposed spins.", "By the formula's charges, there are holes on its Ag or its anions, which r²SCAN may spread too far. So the real crystal may have moments or a gap, as most other salts with such holes do in our calculations."]}, "run_times": {"relaxation_and_ground_state": ["The learned potential PET-MAD, first guess at the structure, which DFT may not use (10 atoms): 10 s on 4 vCPUs (Intel Xeon).", "r²SCAN single point, 4 runs (10 atoms): from 19 s (96 k-points, light settings) to 35 s (90 k-points, light settings) on 4 vCPUs (Intel Xeon), summing to 1.9 min.", "r²SCAN single point, 14 runs: from 8 s (10 atoms, 90 k-points, spin-polarised, light settings) to 38 s (10 atoms, 448 k-points) on 16 vCPUs, summing to 4.3 min.", "r²SCAN relaxation (10 atoms, 180 k-points, 6 steps): 42 s on 16 vCPUs (Intel Xeon).", "r²SCAN single point with band energies (10 atoms, 210 k-points, bands at 544 k-points): 34 s on 16 vCPUs (Intel Xeon).", "Together these used 97 vCPU-minutes."]}}